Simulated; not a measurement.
{"formula": "Mn4N", "space_group": "Pm-3m", "property": "dilute substitutional solute", "of": {"solute": "O", "on_the_site_of": "N"}, "method": {"name": "r²SCAN supercell, relaxed in a fixed cell and corrected for its strain", "program": "dft", "known_error": "In pure non-magnetic metals, plain r²SCAN missed 22 measured heats of solution by 0.13 eV on average and up to 0.5, 32 changes of volume by 0.6 Å³ and up to 3.8, with transition metals' the worst, and 18 bindings with a vacancy by 0.07 eV and up to 0.2, and all three heats at saturation were 0.3 to 0.7 eV too high; no compound was checked; no magnet was checked in this functional."}, "notes": ["The remaining notes are on the crystal's structure and ground state.", "r²SCAN can give a metal moments that are too large, or that the real one lacks, and can choose the wrong order.", "r²SCAN's large moments on Mn made several metals' volumes over 5% too large in our tests."], "caution": "The crystal's structure or ground state is in some doubt; see the notes after the results.", "values": {"replaces": "N", "heat_of_solution_from_its_element_eV": -2.43, "chemical_potential_of_the_replaced_atom_for_that_heat_from_its_element_eV": -1.55, "heat_of_solution_at_saturation_eV": 1.38, "change_of_volume_Å3_per_solute_atom": 2.1}, "structure": {"cell": {"a": 3.973}, "sites": [["Mn", "1a", 0, 0, 0], ["Mn", "3c", 0, 0.5, 0.5], ["N", "1b", 0.5, 0.5, 0.5]], "relaxed_in": "r²SCAN", "starting_structure": "a calculated one from the Materials Project"}, "ground_state": {"method": "r²SCAN", "program": "dft", "energy_above_hull_meV_per_atom": 0, "magnetic_order": "ferrimagnetic"}, "notes_on_the_results": {"notes": ["One atom of O took the place of one of N in a ferrimagnetic supercell of 60 atoms that repeats every 9.7 Å, and the atoms were relaxed in the fixed cell.", "Its heat of solution on N is −2.43 eV, counted from O₂ molecules, so dissolving it gives off heat. That is for the growth of the host that favours the solute most, with a chemical potential, counted from the element at 0 K, of −1.55 eV for N, in equilibrium with elemental Mn. At saturation the heat on N is 1.38 eV, with chemical potentials, counted from the elements at 0 K, of −3.81 eV for O and −1.55 eV for N, in equilibrium with elemental Mn and solid MnO from the Materials Project. The higher the heat at saturation, the less dissolves there. The other elements' sites weren't calculated, and may be cheaper.", "Relaxing moves the nearest atoms: 6 Mn by 0.05 Å outwards. The O stays on the site, and as nearest neighbours has 6 Mn at 2.04 Å. By the cell's stress and the host's bulk modulus, each atom of O would swell the crystal by 2.1 Å³, or 17% of a mean atom's volume. The O has next to no moment. It changes the crystal's net moment by +0.52 μB.", "No site between the atoms was calculated. The cell was relaxed again after the O had been pushed 0.3 Å off its place, so that no symmetry could hold it. That gained no more than 0.02 eV. A lower form may still have been missed. Zero-point motion and the entropy of vibrations are left out.", "The remaining notes are on the crystal's structure and ground state.", "Learned potentials relaxed some other structures of this formula and put them higher, and DFT didn't calculate them, so one may still be lower."]}, "run_times": {"this_property": ["Choice of a supercell: 3 s on 16 vCPUs (AMD EPYC).", "r²SCAN single point, 3 runs (5 atoms, 2,304 k-points, spin-polarised): 45 to 53 s each on 4 vCPUs (AMD EPYC), summing to 2.5 min.", "r²SCAN single point (60 atoms, 192 k-points, spin-polarised): 4.1 min on 16 vCPUs (AMD EPYC).", "r²SCAN relaxation in a fixed cell, 3 runs (60 atoms, 3×3×3 k-mesh, spin-polarised): from 60 s (4 steps) to 3.6 min (5 steps) on 16 vCPUs (AMD EPYC), summing to 6.0 min.", "Together these used 2.9 vCPU-hours.", "Its runs, timed or not, include those on the perfect crystal, but not any shared ones behind its elements' energies and its competing phases."]}}